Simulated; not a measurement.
{"formula": "YbFe2", "space_group": "Fd-3m", "property": "relaxed structure and formation energy", "method": {"name": "r²SCAN", "program": "our DFT code", "known_error": "On magnetic metals in our tests, it missed measured formation enthalpies by 0.08 eV per atom and volumes by 2% on average."}, "notes": ["A learned potential took the relaxation's first steps, and DFT finished it. No distortion of lower symmetry was looked for, except any that an order of spins or orbitals brings, so the crystal may be unstable against one.", "The values with spin–orbit coupling rest on a further run, with no atom moved and the spins started along c. All the others leave it out. In our tests on six compounds, our DFT code and VASP differed by 0.01 eV per atom on average in the coupling's effect on the formation energy.", "The hull is built from a list of measured and predicted phases of these elements, in the same method. Most of those were relaxed by a learned potential and then loosely by DFT, which in a few left the potential's cell as it was.", "In our tests the cohesive energies of 22 transition metals missed by 0.4 eV per atom on average, and a compound carries its elements' errors in proportion.", "The states at the Fermi level are averaged over about 0.1 eV.", "A real form can lie above another if it is made at high pressure or temperature. DFT can also misrank two forms, as r²SCAN puts rutile above anatase, and hcp Co above bcc.", "r²SCAN binds trivalent Yb too weakly, by about 0.6 eV for each Yb atom beyond its usual error, and divalent YbCl₂ by 0.4, in our tests against measurement. It also puts Yb's filled 4f levels too high, which narrows the gap of a compound of divalent Yb or closes it. r²SCAN puts the magnetic metals Cr, Fe and Co too low in energy beside many of their compounds, so one that has been made can seem unstable, most of all where that element is among its competing phases. In our tests, the formation energies of CoSb, Co₂P, Zr₂Co, HfCo₂, FeGe, FeSi and Cr₃Si lay about 0.1 to 0.2 eV per atom above measured ones, but those of Pt's alloys with Cr or Fe (CrPt₃, FePt, FePt₃ and Fe₃Pt) lay about as far below.", "r²SCAN can give a metal moments that are too large, or that the real one lacks, and can choose the wrong order."], "caution": "Some of these results are doubtful; see the notes after them.", "structure": {"origin_choice": 2, "cell": {"a": 7.363}, "sites": [["Yb", "8a", 0.125, 0.125, 0.125], ["Fe", "16d", 0.5, 0.5, 0.5]], "relaxed_in": "r²SCAN", "before_relaxation": {"source": "a calculated one from the Materials Project", "space_group": "Fd-3m", "origin_choice": 2, "cell": {"a": 7.13}, "sites": [["Yb", "8a", 0.125, 0.125, 0.125], ["Fe", "16d", 0.5, 0.5, 0.5]]}}, "values": {"formation_energy_eV_per_atom": 0.158, "energy_above_hull_meV_per_atom": 166, "cohesive_energy_eV_per_atom": 3.63, "band_gap_eV": 0.0, "states_at_fermi_level_per_eV_per_atom": 1.0, "unenhanced_sommerfeld_coefficient_mJ_per_K2_per_mol_of_atoms": 2.35, "density_g_per_cm3": 9.48, "volume_Å3_per_atom": 16.63, "magnetic_order": "antiferromagnetic", "kind_of_order_is_decided_in_this_method": true, "net_moment_μB_per_formula_unit": 0.0, "formation_energy_with_spin_orbit_eV_per_atom": 0.128, "band_gap_with_spin_orbit_eV": 0.0, "states_at_fermi_level_with_spin_orbit_per_eV_per_atom": 1.42, "dimensions_of_bonding": 3, "is_polar": false, "nearest_neighbours_Å": {"Fe–Fe": 2.6, "Yb–Fe": 3.05}, "neighbours": {"Yb": "12 Fe at 3.05 Å and 4 Yb at 3.19 Å", "Fe": "6 Fe at 2.60 Å and 6 Yb at 3.05 Å [icosahedron]"}, "lowest_mixture_of_other_formulas": [{"formula": "Fe", "share_of_atoms": 0.667}, {"formula": "Yb", "space_group": "Im-3m", "share_of_atoms": 0.333, "formation_energy_eV_per_atom": -0.024, "lies_below_the_elements_reference": true, "structure_is_from": "the Materials Project"}], "energy_above_that_mixture_meV_per_atom": 166}, "notes_on_the_results": {"notes": ["The formation energy is relative to fcc Yb and ferromagnetic bcc Fe.", "Another structure of this formula, one from the Materials Project in space group P6_3/mmc, lies 39 meV per atom below the crystal. That structure has a formation energy of 0.118 eV per atom and 16.9 Å³ per atom, and is listed with 12 atoms in its primitive cell. On its own mesh of k-points, that structure's gap is zero in r²SCAN. The Materials Project or the COD lists a sample in that space group.", "The relaxed crystal is itself among the listed phases, one from the Materials Project, and the Materials Project or the COD lists a sample in its space group.", "In its magnetic order, a distortion strains the crystal by up to 1.1% and shifts atoms by up to 0.09 Å, which is averaged out in the structure that is given.", "Spin–orbit coupling's change in the states at the Fermi level is so large that it may come from a sharp peak in the density of states, and is then unreliable."]}, "run_times": {"relaxation_and_ground_state": ["Our DFT code, r²SCAN single point, 9 runs: from 8 s (6 atoms, 8×8×8 k-mesh, light settings) to 7.2 min (12 atoms, 256 k-points, spin-polarised, light settings) on 4 vCPUs (AMD EPYC), summing to 18 min.", "Our DFT code, r²SCAN single point, 2 runs (12 atoms, 512 k-points, spin-polarised): 3.4 to 3.7 min each on 16 vCPUs (AMD EPYC).", "Our DFT code, r²SCAN relaxation (6 atoms, 432 k-points, spin-polarised, 7 steps): 98 s on 4 vCPUs (AMD EPYC).", "Our DFT code, r²SCAN relaxation, 3 runs (spin-polarised): from 73 s (6 atoms, 7×7×7 k-mesh, 5 steps) to 8.2 min (12 atoms, 196 k-points, 9 steps) on 16 vCPUs (AMD EPYC), summing to 13 min.", "Our DFT code, r²SCAN relaxation, with its SCF unconverged (12 atoms, 196 k-points, spin-polarised): 68 s on 16 vCPUs (AMD EPYC).", "Our DFT code, r²SCAN single point with band energies (12 atoms, 512 k-points, bands at 123 k-points, spin-polarised): 1.9 min on 16 vCPUs (AMD EPYC).", "Our DFT code, r²SCAN single point with density of states (12 atoms, 108 k-points, 864-point k-mesh for the density of states, spin-polarised): 69 s on 16 vCPUs (AMD EPYC).", "Our DFT code, r²SCAN+SOC single point with density of states (12 atoms, 108 k-points, 864-point k-mesh for the density of states): 20 min on 16 vCPUs (AMD EPYC).", "Together these used 13 vCPU-hours."]}}